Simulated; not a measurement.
{"fragment": "SiF2I2", "formula": "SiF2I2", "face": "tetragonal MoSi₂(112)", "about": "Part of a network of reactions for the thermal atomic layer deposition of MoSi2 on itself. The slab was cut from the crystal at rev-vdW-DF2's lattice (a = 3.215, c = 7.867 Å), and is 8.3 Å thick, with its lowest 57% of atoms held and Si outermost. In rev-vdW-DF2 it had the lowest surface energy of 19 endings of 9 low-index faces that aren't polar, each in its smallest cell, at chemical potentials midway between those of the film's equilibria with its two neighbouring solids. In rev-vdW-DF2's tests of this slab with Cl, CO and an adatom, a finer k-mesh than the energies' moved an energy of adsorption by up to 0.02 eV (1.8%), a wider cell (where the site was the same) by 0.03 eV (2.3%), and more held layers by 0.09 eV (7.4%), where the percentages are of those energies' mean size. Its outer atoms shift off their symmetric places, in patterns that lie within 0.02 eV a cell of one another. The film is taken to be this form of the crystal, though it may grow in another, or be amorphous.", "method": "Plane-wave PAW DFT. rev-vdW-DF2 made the structures and vibrations, from starts that learned potentials proposed, and r²SCAN+rVV10, optB88-vdW and RPBE are single points on those structures. optB88-vdW is close kin to rev-vdW-DF2, so their agreement shows little, and RPBE has no dispersion, so it binds large fragments too weakly. A star marks what is adsorbed. Each fragment is alone in its cell on a clean face, where a film that grows is crowded and rough. Energies are electronic, with no zero-point energy unless they say so. The slab is Mo24Si60, with its lowest 48 atoms held, in a cell of 1.24 nm² by 27.5 Å, with a dipole correction. Its k-mesh is 2×2 shifted for structures and 3×3 for energies, which are extrapolated from a Gaussian smearing of 0.2 eV. Each energy had a search for lower electronic states. rev-vdW-DF2's also tested for a magnet, and the other methods have spin only where it found one. Free molecules and solids were relaxed in rev-vdW-DF2 too, in cells and meshes of their own, and each method has one cutoff for them and the slab. Atoms count as bonded within 1.22 times the sum of their covalent radii plus 0.1 Å, and hollows of different stacking aren't told apart. Wavenumbers are with the slab held still, so by the reduced mass the stretch of a bond to one of its atoms is too low, by up to about half where that atom is much the lighter.", "search": "The learned potential PET-MAD relaxed 112 starts, which were made by bringing the free molecule down onto the face, so a form that lies behind a barrier isn't among them. It then tried 96 changes to the lowest. Another learned potential relaxed 144 more starts. DFT relaxed 5 of the proposed structures.", "known_errors": ["Against 9 binding energies of H, O and small molecules on Ru, Rh and Ir, derived from measurements, the mean absolute error was 0.33 eV (29% of the mean size) in rev-vdW-DF2, 0.49 (43%) in r²SCAN+rVV10, 0.33 (29%) in optB88-vdW and 0.29 (25%) in RPBE. In rev-vdW-DF2, all of them were too strong. RPBE's error is mostly that of NH₃ and two alkanes, which it binds too weakly or not at all. In rev-vdW-DF2, 7 differences between them of over 0.2 eV (0.61 on average) were 25% off, and 100% had the right sign. So rev-vdW-DF2 missed our pass mark (0.2 eV and 25%, with differences under 50% off and 85% right in sign). Trends between faces are barely tested. No measured case had a halogen, a precursor or a large ligand, or was on Mo or a compound.", "A random 75 early fragments were searched again, about three times as hard and from another seed. In rev-vdW-DF2 that found a state over 0.1 eV lower (3% of a mean formation energy) in 6 of them, by at most 0.8 eV. The larger ones among them had had about 50 to 65 starts on PET-MAD, where later ones have 112."], "adsorption_energy_eV": {"reaction": "SiF2I2(g) → SiF2I2*", "rev-vdW-DF2": -0.55, "r²SCAN+rVV10": -0.56, "optB88-vdW": -0.66, "RPBE": 0.26, "range": "0.92 eV, 181% of their mean size (0.11 eV without RPBE)", "signs": "differ, but only by RPBE's"}, "formation_energy_eV": {"reaction": "2 HF(g) + SiH4(g) + 2 HI(g) → SiF2I2* + 4 H2(g)", "rev-vdW-DF2": -4.31, "r²SCAN+rVV10": -4.55, "optB88-vdW": -4.55, "RPBE": -3.11, "range": "1.44 eV, 35% of their mean size (0.24 eV without RPBE)", "signs": "agree"}, "desorption": {"about": "Whole, by detailed balance with an ideal gas, assuming that every collision sticks with no barrier, on 15 sites a nm². It may react sooner. The adsorbate's atoms vibrate harmonically on a rigid slab, with imaginary modes and those under 50 cm⁻¹ raised to that, which understates the entropy of what is loosely bound.", "°C": [200, 300, 400], "rev-vdW-DF2_zero_point_change_on_adsorbing_eV": 0.01, "free_energy_of_adsorption_at_10_Pa_eV": {"rev-vdW-DF2": [0.76, 1.02, 1.28], "r²SCAN+rVV10": [0.76, 1.02, 1.27], "optB88-vdW": [0.66, 0.92, 1.17]}, "log10_rate_constant_per_s": {"rev-vdW-DF2": [11.8, 12.6, 13.2], "r²SCAN+rVV10": [11.7, 12.6, 13.1], "optB88-vdW": [10.7, 11.7, 12.4], "range": [1.1, 0.9, 0.8]}, "unbound_at_this_structure_or_too_weakly_bound_for_a_rate_in": ["RPBE"]}, "in_rev-vdW-DF2": {"bonded": "no bond to the slab", "bonds_to_the_slab_Å": "none, and the nearest contact is 3.32 Å", "own_bonds_Å": {"F1–Si2": 1.59, "Si2–F3": 1.6, "Si2–I4": 2.44, "Si2–I5": 2.43}, "bader_charge_e": -0.04, "bader_charges_e": {"F1": -0.84, "Si2": 2.58, "F3": -0.86, "I4": -0.46, "I5": -0.46}, "work_function_eV": {"clean": 4.58, "with_it": 4.72}, "largest_move_of_a_slab_atom_Å": 0.03, "wavenumbers_cm-1": "9 11 16 27 32 33 79 157 185 202 206 349 440 826 908", "poses_and_their_eV_above_it_on_the_structures_mesh": [["no bond to the slab", 0.0], ["no bond to the slab", 0.03], ["no bond to the slab", 0.06]], "structure_Å": "F1 0.00 0.00 5.32; Si2 -0.05 -0.05 3.73; F3 1.03 1.01 3.21; I4 0.65 -2.26 2.99; I5 -2.24 0.67 2.97"}, "run_times": ["a search for a fragment's poses with the learned potential PET-MAD (89 atoms): 374 s on 16 vCPUs (AMD EPYC).", "relaxations with a learned potential, and not DFT (89 atoms): 11 s on one shared H100.", "rev-vdW-DF2 relaxation of a slab, 6 runs (84 to 89 atoms): 23 to 548 s each on 16 vCPUs (AMD EPYC, Intel Xeon).", "rev-vdW-DF2 single point on a slab, with a search for lower electronic states, 3 runs (84 to 89 atoms): 18 to 626 s each on 16 vCPUs (AMD EPYC, Intel Xeon).", "r²SCAN+rVV10 single point on a slab, with a search for lower electronic states, 2 runs (84 to 89 atoms): 123 to 497 s each on 16 vCPUs (AMD EPYC, Intel Xeon).", "optB88-vdW single point on a slab, with a search for lower electronic states, 2 runs (84 to 89 atoms): 34 to 39 s each on 16 vCPUs (AMD EPYC).", "RPBE single point on a slab, with a search for lower electronic states, 2 runs (84 to 89 atoms): 23 to 41 s each on 16 vCPUs (AMD EPYC).", "rev-vdW-DF2 force constants of an adsorbate by finite differences in the DFT code (89 atoms): 368 s on 16 vCPUs (AMD EPYC)."]}